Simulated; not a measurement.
{"formula": "Ba3InAs3", "space_group": "Cmce", "property": "band gap", "method": {"name": "HSE06, without phonons or spin–orbit coupling, but for the values that name the coupling", "program": "dft", "known_error": "In our tests on 150 semiconductors to which it gave 1 to 4 eV, HSE06 missed the measured gap by 0.3 eV on average, and was up to about 1 eV too narrow in ionic ones."}, "notes": ["In our tests on 16 gaps under 4 eV, HSE06 with the coupling was 0.2 eV narrower than measured on average, and it can be 1 eV narrower in an ionic crystal."], "structure": {"cell": {"a": 20.324, "b": 6.994, "c": 13.479}, "sites": [["Ba", "8f", 0, 0.1748, 0.15], ["Ba", "16g", 0.1767, 0.1857, 0.8691], ["In", "8d", 0.4134, 0, 0], ["As", "8f", 0, 0.2141, 0.3968], ["As", "16g", 0.1602, 0.2085, 0.6225]], "relaxed_in": "r²SCAN+rVV10", "starting_structure": "a guess, made by putting other elements into another crystal's structure, and relaxing or resizing it with learned potentials"}, "values": {"band_gap_eV": 1.09, "gap_type": "direct", "valence_top_at": "Γ", "conduction_bottom_at": "Γ", "least_direct_gap_eV": 1.09, "band_gap_with_spin_orbit_eV": 1.04}, "ground_state": {"method": "r²SCAN+rVV10", "program": "dft", "energy_above_hull_meV_per_atom": 22, "band_gap_eV": 0.77, "magnetic_order": "none"}, "notes_on_the_results": {"notes": ["The gap with spin–orbit coupling is HSE06's, less the 0.05 eV that the coupling takes from the gap in r²SCAN on this structure.", "The remaining notes are on the crystal's structure and ground state.", "The crystal lies 22 meV per atom above another structure of this formula, a measured one (COD 8103915) in space group Pnma."]}, "run_times": {"this_property": ["HSE06 single point with band energies (28 atoms, 6 k-points, bands at 4 k-points): 45 s on 32 vCPUs (Intel Xeon).", "r²SCAN single point (28 atoms, 12 k-points): 42 s on 4 vCPUs (Intel Xeon).", "r²SCAN single point (28 atoms, 48 k-points): 21 s on 16 vCPUs (AMD EPYC).", "r²SCAN single point with band energies, 2 runs (28 atoms, 45 k-points): 18 s (bands at 4 k-points) and 22 s (bands at 49 k-points) on 16 vCPUs.", "r²SCAN+SOC single point with band energies (28 atoms, 16 k-points, with a search for the band edges over many further k-points): 31 s on 16 vCPUs (AMD EPYC).", "Together these used 51 vCPU-minutes.", "Of these, the runs added for a study of the band edges with spin–orbit coupling (methods run: r²SCAN, r²SCAN+SOC) used 27 vCPU-minutes.", "A calculation may also rest on runs that weren't added for it."]}}